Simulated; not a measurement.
{"material": "amorphous Si₀.₈Ti₀.₂O₂ on 4H-SiC", "family": "amorphous insulators on GaN and silicon carbide", "design": {"channel": "4H-SiC", "host": "Si", "guest": "Ti", "share": 0.2, "nitrogen": 0}, "what": "one cell of amorphous Si₀.₈Ti₀.₂O₂", "formula": "Ti8O80Si32", "method": "Quenched from the melt with the learned potential PET-MAD, which also gave the vibrations, and relaxed with its cell in r²SCAN (our DFT code). The gap with vibrations is from one snapshot, so its difference from the gap at rest is noisy. A gap is at Γ. It passes over one filled level for every 20 anions, and up to as many empty ones that are spread over fewer than ten atoms. The optical permittivity is from r²SCAN in VASP.", "check_against_measurements": {"summary": "Barriers for holes were compared with 18 photoemission values from three groups, mostly of simple oxides on GaN. A change of insulator within one group's values was 0.63 eV off, against 1.03 eV for predicting no change, but among the metal oxides alone it was hardly better than predicting no change. Barriers for electrons failed the same check (1.6 eV off, no better than no change), and oxynitrides, the interface's own dipole and the other properties are unchecked.", "properties": {"barrier for holes": {"bar": "missed, with an error in a change of 0.63 eV, where 0.5 was allowed and predicting no change gives 1.03", "least_change_taken_as_resolved": "0.65 eV"}}, "failed": {"barrier for electrons": "an error in a change of 1.63 eV, against a bar of 0.50 and 1.60 for predicting no change"}}, "known_limit": "Against 12 measured cases on GaN and SiC, ten of this method's conduction edges were within about 0.8 eV, as often high as low. MgO's was about 3 eV too low, and that of an oxide of Al and Ti 1.5 eV too high. So a change in the barrier for electrons between insulators was no better than predicting none.", "caveats": ["By our own rule, a cell is partly crystallised if its cations' strongest Bragg peak is over half a perfect crystal's. Glassy ones have 0.15 to 0.4 of it, and some lie between.", "The hybrid's gaps of these glasses can miss those of real films by about 2 eV either way. Silica's is 9.9 eV against a measured 8.9 (Afanas'ev and Stesmans, 2000), and MgO's barriers on GaN are 2.3 eV for holes and 0.1 for electrons, against a measured 1.2 and 2.8 (Supardan and colleagues, 2019)."], "quench_ps": 13.8, "partly_crystallised": false, "density_g_cm3": 2.315, "optical_permittivity_zz": 2.418, "gap_ev": {"r2scan": 4.423, "hse06": 5.768, "dielectric_dependent_pbe0": 8.302, "dielectric_dependent_pbe0_with_vibrations": 8.018}, "cations": {"Si": {"anions_around": 4.031, "median_bond_angstrom": 1.626}, "Ti": {"anions_around": 4.5, "median_bond_angstrom": 1.822}}, "largest_force_left_ev_angstrom": 0.015, "structure_from_learned_potential": {"lattice_angstrom": [[12.14, 0.0, 0.0], [0.0, 12.14, 0.0], [0.0, 0.0, 12.14]], "sites_fractional": [["O", 0.1523, 0.545, 0.0176], ["O", 0.7734, 0.602, 0.3527], ["O", 0.01, 0.5368, 0.8664], ["O", 0.7647, 0.2088, 0.9038], ["Si", 0.3444, 0.4151, 0.4776], ["O", 0.3514, 0.4806, 0.9972], ["Si", 0.3101, 0.8272, 0.9425], ["O", 0.5773, 0.1806, 0.5495], ["Si", 0.3503, 0.4379, 0.8698], ["O", 0.3702, 0.7474, 0.5655], ["O", 0.2172, 0.3804, 0.4528], ["O", 0.877, 0.8342, 0.0751], ["Si", 0.6731, 0.7107, 0.7114], ["O", 0.9087, 0.3202, 0.7926], ["Si", 0.7786, 0.9152, 0.7746], ["O", 0.5746, 0.1977, 0.813], ["Si", 0.8725, 0.2823, 0.9158], ["Si", 0.9494, 0.8659, 0.9624], ["Si", 0.0791, 0.027, 0.6914], ["Si", 0.2039, 0.1485, 0.2118], ["O", 0.2813, 0.815, 0.2137], ["O", 0.9987, 0.7209, 0.5965], ["Ti", 0.6942, 0.234, 0.4768], ["Si", 0.0585, 0.6487, 0.499], ["O", 0.1829, 0.9353, 0.358], ["Si", 0.4446, 0.1833, 0.2644], ["O", 0.1691, 0.1301, 0.9435], ["O", 0.6914, 0.1867, 0.139], ["Si", 0.0889, 0.3953, 0.4887], ["O", 0.8863, 0.2181, 0.2407], ["O", 0.5039, 0.093, 0.1829], ["Si", 0.5806, 0.1379, 0.0797], ["O", 0.8, 0.4539, 0.1947], ["O", 0.6269, 0.0612, 0.9777], ["O", 0.5195, 0.2928, 0.2489], ["O", 0.0847, 0.0013, 0.5606], ["Ti", 0.9163, 0.9085, 0.2259], ["Si", 0.5048, 0.6215, 0.8381], ["O", 0.122, 0.2215, 0.1297], ["O", 0.8517, 0.3901, 0.9922], ["O", 0.3008, 0.6079, 0.1649], ["O", 0.6312, 0.3599, 0.4235], ["Ti", 0.3506, 0.0193, 0.7295], ["Si", 0.9458, 0.6293, 0.9416], ["O", 0.7106, 0.6402, 0.1479], ["O", 0.4387, 0.7195, 0.7753], ["O", 0.0579, 0.9343, 0.7838], ["O", 0.062, 0.5191, 0.5292], ["O", 0.3795, 0.3096, 0.8553], ["O", 0.9327, 0.578, 0.0671], ["O", 0.3195, 0.2102, 0.2228], ["Si", 0.1866, 0.9055, 0.224], ["O", 0.5162, 0.6493, 0.9687], ["O", 0.8149, 0.2479, 0.5676], ["O", 0.795, 0.6781, 0.6686], ["O", 0.5813, 0.7403, 0.6172], ["O", 0.4757, 0.7335, 0.1693], ["O", 0.2846, 0.8941, 0.8277], ["O", 0.9846, 0.1225, 0.7018], ["O", 0.8171, 0.02, 0.1974], ["Ti", 0.761, 0.7345, 0.0476], ["Si", 0.1218, 0.4734, 0.9085], ["O", 0.8224, 0.7746, 0.4834], ["O", 0.2224, 0.025, 0.1737], ["Ti", 0.014, 0.2842, 0.2544], ["O", 0.1214, 0.1594, 0.3208], ["Si", 0.8948, 0.4539, 0.1013], ["O", 0.0001, 0.3933, 0.1553], ["O", 0.1837, 0.6868, 0.4764], ["O", 0.4322, 0.153, 0.3943], ["O", 0.6273, 0.6118, 0.7866], ["O", 0.4331, 0.8513, 0.9886], ["O", 0.0088, 0.7477, 0.9317], ["O", 0.982, 0.6634, 0.3897], ["O", 0.445, 0.507, 0.8088], ["O", 0.6375, 0.8133, 0.0366], ["Si", 0.3586, 0.7089, 0.2306], ["Si", 0.873, 0.7675, 0.606], ["Si", 0.5433, 0.3969, 0.3287], ["Si", 0.8551, 0.705, 0.3755], ["O", 0.4966, 0.2202, 0.0127], ["O", 0.8426, 0.7908, 0.2759], ["O", 0.0613, 0.873, 0.1949], ["Si", 0.4591, 0.783, 0.6578], ["Ti", 0.9344, 0.2542, 0.6601], ["O", 0.4475, 0.9125, 0.6791], ["Si", 0.0928, 0.2238, 0.9931], ["O", 0.0272, 0.9674, 0.9886], ["Si", 0.7754, 0.141, 0.2325], ["O", 0.368, 0.6774, 0.3595], ["O", 0.1101, 0.346, 0.9446], ["O", 0.4216, 0.4321, 0.3701], ["Si", 0.4597, 0.2071, 0.8832], ["Ti", 0.084, 0.0258, 0.4144], ["O", 0.2151, 0.8893, 0.0112], ["Si", 0.673, 0.1222, 0.865], ["O", 0.3977, 0.0937, 0.85], ["O", 0.7208, 0.1499, 0.355], ["O", 0.2265, 0.4698, 0.8237], ["O", 0.3378, 0.5378, 0.5308], ["O", 0.8506, 0.9029, 0.8832], ["O", 0.9623, 0.2042, 0.9782], ["O", 0.4006, 0.3145, 0.5452], ["Si", 0.5146, 0.7618, 0.0435], ["O", 0.5984, 0.4993, 0.2653], ["O", 0.2934, 0.6936, 0.9576], ["O", 0.9592, 0.9797, 0.3589], ["Si", 0.3155, 0.6615, 0.4821], ["O", 0.8545, 0.8863, 0.6661], ["Si", 0.7193, 0.5483, 0.243], ["Si", 0.4449, 0.1875, 0.5256], ["O", 0.6817, 0.8245, 0.7817], ["O", 0.8156, 0.6645, 0.9238], ["O", 0.3796, 0.1086, 0.6079], ["Ti", 0.1535, 0.9823, 0.9015], ["O", 0.2011, 0.0649, 0.7343], ["O", 0.0508, 0.3145, 0.5874], ["O", 0.7232, 0.0369, 0.7755], ["O", 0.0173, 0.3616, 0.3805], ["Si", 0.2774, 0.5859, 0.0366]]}, "structure_after_r2scan": {"lattice_angstrom": [[12.123, 0.518, -0.103], [0.518, 12.482, -0.266], [-0.103, -0.266, 12.173]], "sites_fractional": [["O", 0.1735, 0.5126, 0.042], ["O", 0.7547, 0.6104, 0.3414], ["O", 0.0196, 0.5138, 0.896], ["O", 0.7744, 0.2092, 0.9166], ["Si", 0.3459, 0.4343, 0.4846], ["O", 0.3808, 0.4784, 0.9984], ["Si", 0.2859, 0.8052, 0.9706], ["O", 0.6067, 0.2176, 0.5653], ["Si", 0.3712, 0.4436, 0.8687], ["O", 0.3312, 0.7622, 0.5743], ["O", 0.2247, 0.3899, 0.4639], ["O", 0.854, 0.8477, 0.0577], ["Si", 0.6512, 0.7293, 0.6958], ["O", 0.9111, 0.3136, 0.8017], ["Si", 0.7857, 0.898, 0.7681], ["O", 0.5909, 0.1694, 0.823], ["Si", 0.8786, 0.2795, 0.9231], ["Si", 0.9407, 0.8342, 0.9567], ["Si", 0.0954, 0.0503, 0.6609], ["Si", 0.2148, 0.1282, 0.2192], ["O", 0.2657, 0.7871, 0.206], ["O", 0.9722, 0.7233, 0.5694], ["Ti", 0.7096, 0.2629, 0.4786], ["Si", 0.0414, 0.6539, 0.4729], ["O", 0.1716, 0.9183, 0.3302], ["Si", 0.453, 0.1926, 0.2738], ["O", 0.1703, 0.1023, 0.9428], ["O", 0.6941, 0.2064, 0.1551], ["Si", 0.0935, 0.4041, 0.4917], ["O", 0.8976, 0.2101, 0.2448], ["O", 0.5215, 0.1043, 0.192], ["Si", 0.593, 0.1483, 0.0921], ["O", 0.8003, 0.4454, 0.2059], ["O", 0.6541, 0.0651, 0.0003], ["O", 0.5004, 0.3054, 0.2442], ["O", 0.1009, 0.9909, 0.5405], ["Ti", 0.9029, 0.9061, 0.2164], ["Si", 0.4987, 0.6331, 0.8293], ["O", 0.1368, 0.204, 0.1332], ["O", 0.8548, 0.3864, 0.0022], ["O", 0.3206, 0.5846, 0.1822], ["O", 0.6282, 0.3711, 0.4132], ["Ti", 0.3589, 0.0655, 0.7119], ["Si", 0.9507, 0.6089, 0.9716], ["O", 0.6978, 0.6203, 0.1358], ["O", 0.4193, 0.7303, 0.777], ["O", 0.0717, 0.9764, 0.7604], ["O", 0.0509, 0.5291, 0.5009], ["O", 0.423, 0.3228, 0.8445], ["O", 0.9384, 0.5601, 0.0938], ["O", 0.3214, 0.1919, 0.2474], ["Si", 0.1827, 0.8937, 0.1854], ["O", 0.5165, 0.6521, 0.9609], ["O", 0.8288, 0.2974, 0.5623], ["O", 0.7643, 0.6945, 0.6297], ["O", 0.5462, 0.7644, 0.616], ["O", 0.4734, 0.7191, 0.1764], ["O", 0.243, 0.8572, 0.8559], ["O", 0.9969, 0.1468, 0.6525], ["O", 0.8122, 0.0278, 0.1976], ["Ti", 0.7566, 0.7321, 0.0744], ["Si", 0.1389, 0.4499, 0.9284], ["O", 0.8005, 0.7892, 0.4486], ["O", 0.2433, 0.0089, 0.1767], ["Ti", 0.0235, 0.2695, 0.2612], ["O", 0.1211, 0.1371, 0.3177], ["Si", 0.8976, 0.442, 0.1161], ["O", 0.0057, 0.3748, 0.1647], ["O", 0.1646, 0.6907, 0.458], ["O", 0.4664, 0.1786, 0.405], ["O", 0.6173, 0.6318, 0.7685], ["O", 0.409, 0.836, 0.0073], ["O", 0.0151, 0.7188, 0.9688], ["O", 0.9655, 0.6675, 0.3613], ["O", 0.4416, 0.5225, 0.8017], ["O", 0.6242, 0.8054, 0.0538], ["Si", 0.3591, 0.6962, 0.2384], ["Si", 0.8447, 0.775, 0.5737], ["Si", 0.5337, 0.4067, 0.3221], ["Si", 0.8348, 0.7078, 0.3462], ["O", 0.5044, 0.2207, 0.017], ["O", 0.8223, 0.7752, 0.234], ["O", 0.0445, 0.8925, 0.1741], ["Si", 0.4221, 0.7965, 0.6644], ["Ti", 0.9456, 0.2843, 0.6573], ["O", 0.4015, 0.9243, 0.6903], ["Si", 0.1077, 0.2091, 0.9973], ["O", 0.0055, 0.9408, 0.9605], ["Si", 0.7828, 0.1504, 0.2412], ["O", 0.366, 0.6852, 0.3706], ["O", 0.1365, 0.3226, 0.9507], ["O", 0.4165, 0.449, 0.3757], ["Si", 0.476, 0.2086, 0.8852], ["Ti", 0.0751, 0.0051, 0.3955], ["O", 0.1937, 0.876, 0.0439], ["Si", 0.6976, 0.1132, 0.8869], ["O", 0.3922, 0.1187, 0.8494], ["O", 0.7385, 0.1637, 0.3664], ["O", 0.2376, 0.4563, 0.8394], ["O", 0.3265, 0.5561, 0.5362], ["O", 0.8784, 0.8319, 0.8391], ["O", 0.9764, 0.2041, 0.9819], ["O", 0.417, 0.3428, 0.5536], ["Si", 0.5065, 0.7519, 0.0528], ["O", 0.5874, 0.4981, 0.2562], ["O", 0.2817, 0.6763, 0.9853], ["O", 0.9449, 0.9528, 0.3563], ["Si", 0.2972, 0.6737, 0.483], ["O", 0.8302, 0.8893, 0.6421], ["Si", 0.7066, 0.5421, 0.2368], ["Si", 0.4758, 0.2211, 0.5337], ["O", 0.6733, 0.8361, 0.7725], ["O", 0.8211, 0.6552, 0.9525], ["O", 0.4212, 0.1398, 0.6104], ["Ti", 0.1336, 0.9648, 0.8987], ["O", 0.2139, 0.0982, 0.6875], ["O", 0.0598, 0.353, 0.6052], ["O", 0.7621, 0.0211, 0.8109], ["O", 0.031, 0.3427, 0.3905], ["Si", 0.2901, 0.5664, 0.0543]]}, "run_times": ["r²SCAN and HSE06 on the channel's crystal in our DFT code (8 atoms): 8 s on 16 vCPUs (Intel Xeon).", "melt, quench and vibrations of the glass with PET-MAD, 6 runs (120 atoms): 1,881 to 2,859 s each on 4 vCPUs (AMD EPYC).", "r²SCAN relaxation of the glass in our DFT code, 6 runs (120 atoms): 203 to 392 s each on 16 vCPUs (AMD EPYC).", "levels of the glass in our DFT code, once with HSE06 and twice with dielectric-dependent PBE0, 6 runs (120 atoms): 291 to 526 s each on 16 vCPUs (AMD EPYC, Intel Xeon).", "melt and quench of the insulator on the channel with PET-MAD, 10 runs (285 atoms): 1,170 to 2,251 s each on 16 vCPUs (AMD EPYC).", "r²SCAN relaxation of the stack in our DFT code, 10 runs (381 atoms): 179 to 262 s each on 16 vCPUs (AMD EPYC, Intel Xeon)."]}